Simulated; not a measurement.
{"formula": "NaCdAlCl6", "space_group": "P312", "property": "Bader charges", "method": {"name": "r²SCAN+rVV10, with Bader's analysis of the density", "program": "our DFT code", "known_error": "In our tests on over 100 crystals, our DFT code's and VASP's mean charges of an element differed by 0.01 e in the median, and by about 0.3 e at most, in perchlorates, where our DFT code's match a calculation with all the electrons."}, "notes": ["A Bader charge is not an oxidation state: in a salt it's usually smaller, and in an alloy it also counts how the atoms share the space.", "Our own script averages the atoms' charges, and gives any maximum of the density on a bond between two like atoms of a non-metal or metalloid to those atoms.", "The remaining notes are on the crystal's structure and ground state.", "The gap of a halide in r²SCAN+rVV10 is typically 25 to 35% too narrow, by our tests."], "values": {"mean_charges_e": {"Na": 0.89, "Cd": 1.23, "Al": 2.47, "Cl": -0.77}, "mean_basin_volumes_Å3": {"Na": 9.5, "Cd": 15.7, "Al": 4.2, "Cl": 30.1}}, "structure": {"cell": {"a": 6.39, "c": 5.958}, "sites": [["Na", "1a", 0, 0, 0], ["Cd", "1d", "1/3", "2/3", 0.5], ["Al", "1f", "2/3", "1/3", 0.5], ["Cl", "6l", 0.374, 0.0328, 0.7296]], "relaxed_in": "r²SCAN+rVV10", "starting_structure": "a calculated one from the Alexandria database"}, "ground_state": {"method": "r²SCAN+rVV10", "program": "our DFT code", "energy_above_hull_meV_per_atom": 31, "magnetic_order": "none"}, "run_times": {"this_property": ["Our DFT code, r²SCAN+rVV10 single point with Bader charges (9 atoms, 252 k-points): 16 s on 4 vCPUs (AMD EPYC)."]}}